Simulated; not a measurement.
{"formula": "Ba5PdAu", "space_group": "C2/c", "property": "orbital make-up of the electronic states", "method": {"name": "r²SCAN, with Löwdin's projections of the states", "program": "our DFT code", "known_error": "In our tests on 61 crystals, our DFT code and VASP agreed within 0.05 eV on a centre and 1 point on a share nine times in ten, but another choice of orbitals often changes a share by 10 to 60% of itself, and typically moves a centre by 0.1 eV, or by 0.3 for an early metal's d and 0.7 for a metal's p."}, "notes": ["Our DFT code projects the states on free atoms' orbitals, made orthogonal by Löwdin's method, and our own script averages over energy, so counts and shares are approximate.", "A shell's centre is the mean energy of the middle 80% of its filled states, over all its element's atoms, and its marks are the means around their 10% and 90% points. Its count includes its share of the bonds, so a formally empty shell has one too.", "Energies are from the Fermi level, and states are counted down to −12 eV, or −17 for Ba 5p. A shell may have gaps between its marks, so its centre is a mean and needn't be a level. Weight in a distant band can pull a mark far out, and the centre too.", "Densities of states are of both spins, and are converged to about 5%, except beside narrow peaks and in dips. Those at the Fermi level are averaged over about 0.1 eV, so beside a steep edge they take in its tail.", "The rest of the states lies in shells that aren't named, such as most elements' outer s, or in no orbital, as between the atoms. Most metals' empty p shells aren't projected on, so their neighbours' counts and shares take in part of that weight.", "The empty d shell of Ba is projected on for the shares, and not for the counts.", "The d shell of Ba is wide enough to take in part of the neighbours' states, so its weight at the Fermi level can be too high.", "These states are calculated without spin–orbit coupling, which would split Au 5d and Ba 5p."], "caution": "The crystal's structure or ground state is in some doubt; see the notes after the results.", "structure": {"cell": {"a": 12.245, "b": 10.265, "c": 12.046, "beta": 110.53}, "sites": [["Ba", "4e", 0, 0.739, 0.25], ["Ba", "8f", 0.1043, 0.315, 0.149], ["Ba", "8f", 0.188, 0.0388, 0.5084], ["Pd", "4c", 0.25, 0.25, 0], ["Au", "4e", 0, 0.0591, 0.25]], "relaxed_in": "r²SCAN", "starting_structure": "a calculated one from the Alexandria database"}, "values": {"filled_shells": {"Ba 5p": {"electrons_per_atom": 6.0, "centre_eV": -14.62, "lower_mark_eV": -14.8, "upper_mark_eV": -14.5}, "Pd 4d": {"electrons_per_atom": 9.7, "centre_eV": -3.13, "lower_mark_eV": -3.3, "upper_mark_eV": -3.0}, "Au 5d": {"electrons_per_atom": 9.8, "centre_eV": -4.66, "lower_mark_eV": -4.8, "upper_mark_eV": -4.5}}, "states_at_the_fermi_level_per_eV_per_atom": 0.53, "mean_states_per_eV_per_atom_in_ranges_from_the_fermi_level": {"−1.5 to 0 eV": 0.66, "−0.3 to 0 eV": 0.58, "0 to 0.3 eV": 0.92, "0 to 1.5 eV": 1.44}, "shares_at_the_fermi_level_percent": {"Ba 5d": 73, "Pd 4d": 1, "Au 5d": 1, "the rest": 25}, "states_at_the_fermi_level_per_eV_per_atom_of_its_element": {"Ba 5d": 0.54, "Pd 4d": 0.039, "Au 5d": 0.02}}, "ground_state": {"method": "r²SCAN", "program": "our DFT code", "energy_above_hull_meV_per_atom": 81, "magnetic_order": "ferromagnetic", "kind_of_order_is_decided_in_this_method": false}, "notes_on_the_results": {"notes": ["Within 1.5 eV of the Fermi level the density of states, per eV and atom and averaged over about 0.1 eV, is highest (1.74) at +1.40 eV. Within 1.5 eV of the Fermi level it is lowest (0.12) at the lower end of that range.", "The remaining notes are on the crystal's structure and ground state.", "The magnetic order is undecided, since a rougher run with opposed spins, which are slight within the atomic spheres, ended near or below parallel spins and wasn't followed up. DFT often gives a metal weak moments that the real one lacks, so this one's may not be real."]}, "run_times": {"this_property": ["Our DFT code, r²SCAN single point with density of states, 2 runs (14 atoms, 100 k-points, 486-point k-mesh for the density of states, spin-polarised): 2.7 to 3.0 min each on 16 vCPUs (AMD EPYC).", "Of these, the runs added for the analysis of the shells (methods run: r²SCAN) used 43 vCPU-minutes.", "Of these, the runs added for the analysis of the Fermi level (methods run: r²SCAN) used 49 vCPU-minutes.", "A calculation may also rest on runs that weren't added for it."]}}